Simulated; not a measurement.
{"formula": "BiNiPaO6", "space_group": "P312", "property": "magnetic ground state among collinear orders", "method": {"name": "r²SCAN+U (U = 2.4 eV on Ni)", "program": "dft", "known_error": "On oxides and halides with a U in our tests, it told rightly whether a magnet has a net moment or is an antiferromagnet in 158 of 184, missed measured ordered moments by 0.3 μB on average, and gave an order to 10 of 11 that really have none."}, "notes": ["The moments are spins alone, and a site's is that within a sphere whose radius is about 0.4 of its atom's shortest bond.", "The values with spin–orbit coupling rest on a further run, with no atom moved and the spins started along c. All the others leave it out.", "Few compounds of Pa have been made, so a missing competing phase is likelier than usual.", "In our tests on oxides of divalent Mn or Ni, the gap in r²SCAN with a U was mostly too narrow, by up to 1.8 eV."], "caution": "Some of these results are doubtful; see the notes after them.", "values": {"magnetic_order": "antiferromagnetic", "kind_of_order_is_decided_in_this_method": true, "net_moment_μB_per_formula_unit": 0.0, "site_moments_μB": {"Ni": [1.7, -1.7], "O": [0.04, -0.04]}, "with_spin_orbit": {"sizes_of_spin_moments_μB": {"Ni": 1.7}}, "without_it_on_the_same_k_points": {"sizes_of_spin_moments_μB": {"Ni": 1.7}}, "list_of_orders": [{"order": "the ground state's order (spins opposed in all of the Ni–Ni pairs at 4.86 Å and 2/3 at 5.27 Å)", "energy_meV_per_magnetic_atom": -0.8}, {"order": "spins opposed in all of the Ni–Ni pairs at 4.86 Å and none at 5.27 Å", "energy_meV_per_magnetic_atom": -0.4}, {"order": "spins opposed in half of the Ni–Ni pairs at 4.86 Å and 2/3 at 5.27 Å", "energy_meV_per_magnetic_atom": -0.3}, {"order": "spins opposed in none of the Ni–Ni pairs at 4.86 Å and 2/3 at 5.27 Å", "energy_meV_per_magnetic_atom": -0.1}, {"order": "parallel spins", "energy_meV_per_magnetic_atom": 0}]}, "structure": {"cell": {"a": 5.272, "c": 4.856}, "sites": [["Bi", "1a", 0, 0, 0], ["Ni", "1c", "1/3", "2/3", 0], ["Pa", "1f", "2/3", "1/3", 0.5], ["O", "6l", 0.0074, 0.3372, 0.7631]], "relaxed_in": "r²SCAN+U (U = 2.4 eV on Ni)", "starting_structure": "a calculated one from the Alexandria database"}, "ground_state": {"method": "r²SCAN+U", "program": "dft", "energy_above_hull_meV_per_atom": 61}, "notes_on_the_results": {"notes": ["By their coarse meshes of k-points, the list's energies can be several meV off.", "The lowest orders that were compared lie within 1 meV per magnetic atom of each other, so in this method the crystal would order only below about 10 K, if at all, unless other pairs of spins couple more strongly.", "Spins are opposed in all of the Ni–Ni pairs at 4.86 Å and in 2/3 at 5.27 Å. The spins form alternating (101) layers, 3.3 Å apart.", "This is the lowest state found from six collinear starts. The list's distances and energies, per Ni, are from rougher runs with fewer k-points, on the structure relaxed from parallel spins. With the full k-points, and relaxed only where that promised a gain, this state lies 0.8 meV per Ni below parallel spins. Relaxing this order promised next to no gain, so its structure is the one to which the parallel start relaxed. The list leaves out the state without moments, which lies at +2528."]}}